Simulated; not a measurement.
{"formula": "RuRhPt", "space_group": "I4mm", "property": "Bader charges", "method": {"name": "r²SCAN, with Bader's analysis of the density", "program": "our DFT code", "known_error": "In our tests on over 100 crystals, our DFT code's and VASP's mean charges of an element differed by 0.01 e in the median, and by about 0.3 e at most, in perchlorates, where our DFT code's match a calculation with all the electrons."}, "notes": ["A Bader charge is not an oxidation state: in a salt it's usually smaller, and in an alloy it also counts how the atoms share the space.", "Our own script averages the atoms' charges, and gives any maximum of the density on a bond between two like atoms of a non-metal or metalloid to those atoms.", "Electrons between the atoms, as in an electride, count as an atom's unless the density has a maximum there.", "The values leave out spin–orbit coupling."], "structure": {"cell": {"a": 2.704, "c": 11.62}, "sites": [["Ru", "2a", 0, 0, 0], ["Rh", "2a", 0, 0, 0.3467], ["Pt", "2a", 0, 0, 0.6689]], "relaxed_in": "r²SCAN", "starting_structure": "a calculated one from the Alexandria database"}, "values": {"mean_charges_e": {"Ru": 0.3, "Rh": 0.01, "Pt": -0.31}, "mean_basin_volumes_Å3": {"Ru": 13.0, "Rh": 13.6, "Pt": 15.8}}, "ground_state": {"method": "r²SCAN", "program": "our DFT code", "energy_above_hull_meV_per_atom": 8, "magnetic_order": "none"}, "run_times": {"this_property": ["Our DFT code, r²SCAN single point with Bader charges (3 atoms, 4,608 k-points): 19 s on 4 vCPUs (AMD EPYC)."]}}